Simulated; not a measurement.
{"film": "densified amorphous SiO₂", "gas": "CH₄", "method": "Plane-wave PAW DFT in VASP 6.6.1, at Γ, in fixed periodic cells with one neutral molecule or atom of the gas. The learned potential PET-MAD-S 1.6, with D3, proposed the sites and paths, and chose the optimiser's steps. Any structure here was then relaxed on r²SCAN+rVV10's own forces, with a cutoff of 400 eV and VASP's standard PAW datasets for most non-metals. Those settings also gave the vibrations, and leave multiple bonds such as N₂'s about 1% too long. Energies are single points at those structures, with more accurate datasets and a cutoff of 600 eV, in r²SCAN+rVV10, rev-vdW-DF2, PBE0-D3(BJ) and r²SCAN. The last lacks long-range dispersion, and any of them may prefer another site or path than the first's. Spin is assumed to be absent. Energies have no zero-point or thermal term, unless they say so.", "cells": "The film is modelled by 5 periodic cells, with no surface, which were chosen from 12 for a low energy and a wide gap. Each was built from chosen groups, with no dangling bond, by Wooten, Winer and Weaire's bond switching on our own rough springs, at a chosen 2.7 g/cm³, so its chemistry is assumed, and a deposited film has more defects. The learned potential PET-MAD-S 1.6 then relaxed each, with or without a brief anneal, and kept whichever of 40 or more local disturbances lowered it, and r²SCAN+rVV10 relaxed it to zero stress. This case tried 5 of them, with their atoms relaxed again in VASP.", "check_against_measurements": "This case has no verdict of its own. r²SCAN+rVV10's medians, with zero-point energy, were compared with measurements by marks that were set beforehand. Plain, melt-quenched amorphous SiO₂ passes, against silica glass. For He, Ne, H₂, O₂, Ar and N₂ the barriers to diffusion are off by 0.11 eV (14%) on average, and the permeabilities, at 200 to 1,000 °C, by a factor of 5. With Kr too, the permeabilities' activation energies are off by 0.16 eV (19%). Ar's barriers are too high, and O₂'s and N₂'s too low. SiO₂ of ordinary density that was built by bond switching is too open: its permeabilities are about 30 times too high, and their activation energies just miss their mark of 25%. A looser set of four barriers to diffusion, whose real films may differ from these cells, is off by 44%, and misses its mark of 35%. He's in amorphous ZrSiO₄ is within 1%, and water's is too low by under 10% in SiO₂ and by about a quarter in porous SiCOH, but H₂'s in hydrogenated carbon is six times too high. Against membranes that probably have pores or defects, with no mark, the activation energies of He and H₂ in SiC:H are six to eight times too high, and in the most methylated SiCOH, He's is about 20% too high and CO₂'s a third of the measured one. So a deposited film may pass a gas far more easily than these cells do.", "known_errors": "These are of the barrier to permeation in r²SCAN+rVV10, with percentages of the values' mean size. A case's cells scatter by 0.42 eV (37%) on average, as a standard deviation, so a median of five is itself rough. In cells of 22 films, nearly all of light elements, eight k-points or single points in a second code (our DFT code) each moved it by under 0.01 eV (under 1%) on average. Relaxing at the final settings moved it by 0.02 eV (1%), mostly through one cell that fell by a fifth. In the learned potential, eight copies of the cell with one molecule lowered it by 0.04 eV (3%) on average, and by up to 0.12 eV, in the 20 that converged. A harder search from another seed gave the same value, to 0.03 eV, in 24 of 28 cells, a lower one in two, a higher one in one, and no path in one. ", "film_alone": {"atoms_in_a_cell": {"Si": 40, "O": 80}, "density_g_per_cm3": 2.55, "median_gap_at_Γ_eV": {"r²SCAN+rVV10": 6.13, "rev-vdW-DF2": 5.42, "PBE0-D3(BJ)": 8.2, "r²SCAN": 6.24}}, "definitions": "A cell's path is the lowest that was found on which the gas can go on without end, in any one direction, through the periodic film. A window is a narrow place between two voids, and a top is a maximum of the energy along a path. The barrier to permeation is the highest top's energy minus the free gas's, and is negative where the whole path lies below that. The barrier to diffusion is that top's energy minus the cell's lowest site's, for a gas that has come to equilibrium among the sites. The gas has to stay whole, with no new covalent bond, though it may bind to a metal's ion, and H₂O, NH₃, HF and H₂ to any cation. Nothing here includes pinholes, cracks, grain boundaries, pores wider than a cell or transport after a reaction, any of which can carry far more in a real film. The potential searched the windows, dropping any hop in which the gas reacts, and it alone shows that a path joins up. DFT converged those of its tops that could be the highest, and their rivals, and then relaxed to both sides of the highest. A ring is a loop of the film's bonds at that top. The gas is followed in straight lines from the top to the minima on both sides, and may cross the smallest ring well before or after the top, which counts only if that ring is still whole. A larger ring is also named if one was found around the gas at the top. A top's lowest vibration is taken for the one along the path, and is left out. The gas's vibrations are harmonic, with the film held. One whose force constant is negative or under 0.05 eV/Å² is listed as soft, and is raised to that wherever it's used. The film's strain energy is that of its atoms as they stand, with the gas taken away, minus the relaxed film's. Two of the film's atoms count as bonded up to 0.33 Å beyond their covalent radii's sum, but not a metal to a metal, Si or Ge, nor two cations that only share an edge. A bond is listed as broken or made only if their distance also changes by more than 0.5 Å.", "cells_with_a_value": 5, "median_barrier_to_permeation_eV": {"r²SCAN+rVV10": 2.59, "rev-vdW-DF2": 2.75, "PBE0-D3(BJ)": 2.6, "r²SCAN": 2.93}, "methods_with_dispersion_agree_on_that": {"on_the_sign": true, "spread_eV": 0.16, "as_a_percent_of_r²SCAN+rVV10's": 6}, "median_barrier_to_diffusion_eV": {"r²SCAN+rVV10": 2.64, "rev-vdW-DF2": 2.68, "PBE0-D3(BJ)": 2.58, "r²SCAN": 2.66}, "r²SCAN+rVV10's_medians_with_the_gas's_zero-point_energy_eV": {"permeation": 2.79, "diffusion": 2.74}, "rough_permeability": {"about": "By transition-state theory at each cell's highest top alone: (kT/h) × (q_top/q_gas) × exp(−E/kT) × L²/(3V) ÷ RT. E is the barrier to permeation with no zero-point energy, L the path's repeat and V the cell's volume. q_top is the partition function of the gas's vibrations there, less the lowest, and q_gas the free ideal gas's in a unit volume, both from the bottoms of their wells. Every method takes r²SCAN+rVV10's vibrations. For a dilute gas, the flux through a film is this times the difference in pressure, divided by the thickness. It leaves out other paths and tops, tunnelling, the film's own motion and any change in the film on heating. It's therefore uncertain by a power of ten at best, and by many where the barrier is high, the film is cold or the cells differ.", "median_log10_of_mol_per_m_s_Pa": {"25 °C": {"r²SCAN+rVV10": -62.3, "rev-vdW-DF2": -64.7, "PBE0-D3(BJ)": -62.5, "r²SCAN": -68.2}, "200 °C": {"r²SCAN+rVV10": -45.2, "rev-vdW-DF2": -46.5, "PBE0-D3(BJ)": -45.2, "r²SCAN": -48.8}, "400 °C": {"r²SCAN+rVV10": -36.4, "rev-vdW-DF2": -37.3, "PBE0-D3(BJ)": -36.5, "r²SCAN": -39.0}, "900 °C": {"r²SCAN+rVV10": -27.5, "rev-vdW-DF2": -27.9, "PBE0-D3(BJ)": -27.5, "r²SCAN": -28.9}}, "r²SCAN+rVV10's_in_each_cell": {"25 °C": [-76.7, -51.7, -62.3, -60.2, -67.2], "200 °C": [-54.3, -38.3, -45.2, -43.8, -48.2], "400 °C": [-42.9, -31.4, -36.4, -35.4, -38.5], "900 °C": [-31.3, -24.4, -27.5, -26.8, -28.6]}}, "by_cell": {"cell 1": {"search": "The potential tried 74 windows and relaxed 49 hops among 28 sites, in 40,027 force calls. The path repeats after 11.4 Å. DFT was run at 2 of its 6 tops, and at 1 of rival paths.", "highest_top": {"energy_above_the_free_gas_eV": {"r²SCAN+rVV10": 3.42, "rev-vdW-DF2": 3.45, "PBE0-D3(BJ)": 3.45, "r²SCAN": 3.77}, "r²SCAN+rVV10": {"it_is": "a converged saddle", "zero-point_energy_above_the_free_gas's_eV": 0.21, "gas's_wavenumbers_per_cm": [400, 450, 500, 560, 740, 1390, 1400, 1410, 1610, 1620, 3110, 3220, 3250, 3310], "gas's_bonds_Å": [1.072, 1.076, 1.079, 1.081], "nearest_contacts_Å": "H···O 1.99, H···O 2.14, H···O 2.21, H···O 2.22, H···O 2.25, H···O 2.32", "gas's_Bader_charge": 0.0, "from_its_centre_to_the_untouched_film's_nearest_atom_Å": 1.84, "film's_largest_move_Å": "O 0.68", "film's_strain_energy_eV": 1.71, "film's_bonds_changed": "none", "gas's_atoms_from_its_centre_Å": "C 0.00 0.00 0.00; H -0.69 0.81 -0.18; H 0.89 0.36 0.47; H 0.21 -0.45 -0.95; H -0.40 -0.74 0.67", "film's_atoms_within_4_Å_of_that_centre": "O 2.19 -0.50 -1.07; O -2.19 -0.88 -0.80; O -0.07 2.23 1.30; O -2.02 0.36 1.77; O -0.03 -2.65 -1.02; Si -1.01 1.49 2.36; Si -2.91 -0.35 0.58; Si 2.46 1.06 -1.34; O 2.22 2.06 -0.08; Si -1.57 -2.27 -1.34; Si 2.90 -1.64 -0.20; Si 1.26 2.99 0.80; O 1.94 -2.69 0.57; O 1.54 1.55 -2.59; Si 0.50 -3.35 0.33; O -0.51 -3.02 1.56; O -0.09 0.88 3.58; O 3.63 -0.91 1.06; O 0.41 -0.46 -3.88; O -3.91 0.79 0.04"}}, "barrier_to_diffusion_eV": {"r²SCAN+rVV10": 3.02, "rev-vdW-DF2": 2.91, "PBE0-D3(BJ)": 3.03, "r²SCAN": 3.04}, "the_step_across_that_top_in_r²SCAN+rVV10": {"gas's_move_Å": 5.0, "film's_largest_move_Å": 0.4, "smallest_ring_found_that_the_gas_passes_through": "Si₇O₇", "top_above_the_minima_on_its_two_sides,_at_the_relaxations'_settings_eV": [2.25, 2.88]}}, "cell 2": {"search": "The potential tried 71 windows and relaxed 26 hops among 25 sites, in 24,550 force calls. The path repeats after 11.6 Å. DFT was run at 3 of its 7 tops, and at 0 of rival paths.", "highest_top": {"energy_above_the_free_gas_eV": {"r²SCAN+rVV10": 2.02, "rev-vdW-DF2": 2.21, "PBE0-D3(BJ)": 1.99, "r²SCAN": 2.33}, "r²SCAN+rVV10": {"it_is": "a converged saddle", "zero-point_energy_above_the_free_gas's_eV": 0.15, "gas's_wavenumbers_per_cm": [250, 250, 390, 480, 520, 1310, 1340, 1360, 1540, 1580, 3100, 3220, 3240, 3350], "gas's_bonds_Å": [1.071, 1.078, 1.082, 1.084], "nearest_contacts_Å": "H···O 2.18, H···O 2.22, H···Si 2.22, H···O 2.23, H···O 2.24, H···O 2.30", "gas's_Bader_charge": 0.01, "from_its_centre_to_the_untouched_film's_nearest_atom_Å": 2.04, "film's_largest_move_Å": "O 0.57", "film's_strain_energy_eV": 1.02, "film's_bonds_changed": "none", "gas's_atoms_from_its_centre_Å": "C 0.00 0.00 0.00; H 0.13 1.03 -0.27; H 0.51 -0.60 -0.74; H -1.03 -0.32 0.01; H 0.41 -0.09 1.00", "film's_atoms_within_4_Å_of_that_centre": "O 0.48 -2.31 0.92; O -2.10 1.56 -0.58; O 2.61 -0.62 0.03; Si 2.07 -1.92 0.80; O -2.43 0.14 1.83; O 0.10 2.28 -2.05; Si -1.07 2.74 -1.02; O -0.06 3.29 0.09; O 2.41 1.03 -2.00; Si -3.01 1.20 0.70; Si 3.36 -0.02 -1.26; Si 1.75 2.49 -1.98; O 0.69 2.61 2.49; Si -0.17 -2.92 2.28; O 2.59 -1.65 2.34"}}, "barrier_to_diffusion_eV": {"r²SCAN+rVV10": 2.24, "rev-vdW-DF2": 2.32, "PBE0-D3(BJ)": 2.19, "r²SCAN": 2.24}, "the_step_across_that_top_in_r²SCAN+rVV10": {"gas's_move_Å": 4.5, "film's_largest_move_Å": 0.5, "smallest_ring_found_that_the_gas_passes_through": "Si₁₀O₁₀", "top_above_the_minima_on_its_two_sides,_at_the_relaxations'_settings_eV": [1.22, 2.26]}}, "cell 3": {"search": "The potential tried 72 windows and relaxed 45 hops among 23 sites, in 36,208 force calls. The path repeats after 11.6 Å. DFT was run at 1 of its 6 tops, and at 1 of rival paths.", "highest_top": {"energy_above_the_free_gas_eV": {"r²SCAN+rVV10": 2.59, "rev-vdW-DF2": 2.69, "PBE0-D3(BJ)": 2.6, "r²SCAN": 2.93}, "r²SCAN+rVV10": {"it_is": "a converged saddle", "zero-point_energy_above_the_free_gas's_eV": 0.2, "gas's_wavenumbers_per_cm": [320, 370, 500, 550, 680, 1310, 1370, 1400, 1530, 1620, 3110, 3260, 3300, 3400], "gas's_bonds_Å": [1.068, 1.07, 1.075, 1.084], "nearest_contacts_Å": "H···O 2.05, H···O 2.13, H···O 2.13, H···O 2.18, H···O 2.20, H···O 2.28", "gas's_Bader_charge": 0.02, "from_its_centre_to_the_untouched_film's_nearest_atom_Å": 2.17, "film's_largest_move_Å": "O 0.46", "film's_strain_energy_eV": 0.95, "film's_bonds_changed": "none", "gas's_atoms_from_its_centre_Å": "C 0.00 0.00 0.00; H -0.71 -0.65 -0.50; H -0.61 0.60 0.64; H 0.54 0.55 -0.74; H 0.74 -0.50 0.61", "film's_atoms_within_4_Å_of_that_centre": "O 1.14 -1.16 -1.86; O 0.09 -2.57 0.49; O 1.92 1.48 1.17; O -1.14 0.92 -2.27; O 0.10 2.69 -0.46; Si 0.69 -2.48 -1.01; Si 0.65 2.49 1.08; O -0.14 -1.10 2.62; O -0.57 2.08 2.06; O -2.68 0.74 1.11; Si -0.46 2.38 -1.96; O -2.63 -1.80 0.51; Si 0.16 -2.62 2.10; Si -2.16 1.81 2.20; Si -3.49 -0.65 1.28; O 0.85 2.47 -2.90; Si 2.18 -0.98 -3.08; O 2.08 -3.25 -0.82; O -0.18 -3.34 -2.12"}}, "barrier_to_diffusion_eV": {"r²SCAN+rVV10": 2.47, "rev-vdW-DF2": 2.46, "PBE0-D3(BJ)": 2.44, "r²SCAN": 2.49}, "the_step_across_that_top_in_r²SCAN+rVV10": {"gas's_move_Å": 5.6, "film's_largest_move_Å": 0.8, "smallest_ring_found_that_the_gas_passes_through": "Si₉O₉", "top_above_the_minima_on_its_two_sides,_at_the_relaxations'_settings_eV": [0.71, 2.06]}}, "cell 4": {"search": "The potential tried 72 windows and relaxed 42 hops among 32 sites, in 37,494 force calls. The path repeats after 11.7 Å. DFT was run at 1 of its 5 tops, and at 6 of rival paths.", "highest_top": {"energy_above_the_free_gas_eV": {"r²SCAN+rVV10": 2.49, "rev-vdW-DF2": 2.75, "PBE0-D3(BJ)": 2.45, "r²SCAN": 2.81}, "r²SCAN+rVV10": {"it_is": "a converged saddle", "zero-point_energy_above_the_free_gas's_eV": 0.18, "gas's_wavenumbers_per_cm": [260, 360, 430, 490, 610, 1340, 1370, 1390, 1590, 1630, 3090, 3220, 3250, 3340], "gas's_bonds_Å": [1.071, 1.075, 1.08, 1.087], "nearest_contacts_Å": "H···O 1.94, H···O 2.04, H···O 2.15, H···O 2.19, H···O 2.22, H···O 2.25", "gas's_Bader_charge": 0.0, "from_its_centre_to_the_untouched_film's_nearest_atom_Å": 1.65, "film's_largest_move_Å": "O 1.08", "film's_strain_energy_eV": 1.25, "part_of_that_which_stays_once_the_film_is_relaxed_without_the_gas_eV": 0.08, "film's_bonds_changed": "none", "gas's_atoms_from_its_centre_Å": "C 0.00 0.00 0.00; H -0.81 -0.68 -0.23; H 0.99 -0.36 -0.25; H -0.02 0.15 1.06; H -0.17 0.88 -0.58", "film's_atoms_within_4_Å_of_that_centre": "O 0.40 -2.49 -0.46; Si -0.40 2.50 1.08; O 0.59 1.67 2.11; O -1.88 1.92 0.74; O 0.87 -1.54 2.24; O -1.94 1.14 -1.77; O 0.38 2.83 -0.31; O -1.07 -1.26 -2.36; Si 0.36 -2.68 1.14; Si 0.25 -2.11 -2.03; O 2.00 1.44 -2.10; Si -2.85 1.48 -0.48; O 1.59 -1.45 -2.64; Si -1.89 0.00 -2.91; Si 1.51 2.86 -1.46; O -1.17 -3.06 1.54; O -3.73 0.22 0.02; O 3.17 0.79 1.84; Si 2.15 1.86 2.54"}}, "barrier_to_diffusion_eV": {"r²SCAN+rVV10": 2.64, "rev-vdW-DF2": 2.78, "PBE0-D3(BJ)": 2.58, "r²SCAN": 2.66}, "the_step_across_that_top_in_r²SCAN+rVV10": {"gas's_move_Å": 6.6, "film's_largest_move_Å": 0.6, "smallest_ring_found_that_the_gas_passes_through": "Si₈O₈", "top_above_the_minima_on_its_two_sides,_at_the_relaxations'_settings_eV": [1.16, 2.65]}}, "cell 5": {"search": "The potential tried 74 windows and relaxed 57 hops among 25 sites, in 50,031 force calls. The path repeats after 11.8 Å. DFT was run at 4 of its 6 tops, and at 1 of rival paths.", "highest_top": {"energy_above_the_free_gas_eV": {"r²SCAN+rVV10": 2.89, "rev-vdW-DF2": 2.89, "PBE0-D3(BJ)": 2.93, "r²SCAN": 3.25}, "r²SCAN+rVV10": {"it_is": "a converged saddle", "zero-point_energy_above_the_free_gas's_eV": 0.19, "gas's_wavenumbers_per_cm": [310, 350, 420, 520, 560, 1340, 1380, 1390, 1590, 1600, 3130, 3250, 3270, 3390], "gas's_bonds_Å": [1.064, 1.077, 1.078, 1.08], "nearest_contacts_Å": "H···O 1.82, H···O 2.13, H···O 2.14, H···O 2.24, H···O 2.36, H···O 2.37", "gas's_Bader_charge": -0.02, "from_its_centre_to_the_untouched_film's_nearest_atom_Å": 1.84, "film's_largest_move_Å": "O 0.77", "film's_strain_energy_eV": 1.45, "film's_bonds_changed": "none", "gas's_atoms_from_its_centre_Å": "C 0.00 0.00 0.00; H 0.49 0.32 0.91; H 0.19 0.69 -0.78; H -1.06 -0.07 0.19; H 0.41 -0.92 -0.37", "film's_atoms_within_4_Å_of_that_centre": "O -0.90 -2.36 0.50; O 1.84 1.88 0.37; O -1.79 -1.03 -1.84; O -0.07 2.38 -1.42; O 1.61 -1.69 1.52; Si 0.12 -2.25 1.77; O -2.48 1.60 -0.29; Si -1.74 -2.35 -0.90; O 3.02 -0.57 -0.38; Si -1.67 2.22 -1.54; O -0.35 -1.23 2.95; Si 1.16 2.98 -0.61; Si 3.14 0.91 0.28; O 0.36 -0.38 -3.30; Si 2.68 -1.98 0.37; Si -1.26 -0.20 -3.13; O -1.81 1.29 -2.84; O 1.97 -3.02 -0.64; O 1.46 0.82 3.28; Si 0.19 0.00 3.90; O -0.77 3.01 2.41"}}, "barrier_to_diffusion_eV": {"r²SCAN+rVV10": 2.86, "rev-vdW-DF2": 2.68, "PBE0-D3(BJ)": 2.87, "r²SCAN": 2.89}, "the_step_across_that_top_in_r²SCAN+rVV10": {"gas's_move_Å": 4.9, "film's_largest_move_Å": 0.9, "smallest_ring_found_that_the_gas_passes_through": "Si₇O₇", "top_above_the_minima_on_its_two_sides,_at_the_relaxations'_settings_eV": [1.72, 1.62]}}}, "run_times": ["r²SCAN+rVV10 relaxation and vibrations of the free gas, in VASP (5 atoms): 632 s on 16 vCPUs (Intel Xeon).", "single points in r²SCAN+rVV10, then rev-vdW-DF2, then r²SCAN, then PBE0-D3(BJ), in VASP, 16 runs (5 to 125 atoms): 166 to 2,157 s each on 16 vCPUs (AMD EPYC, Intel Xeon).", "r²SCAN+rVV10 relaxation of the film alone, in VASP, 11 runs (120 atoms): 204 to 3,792 s each on 16 vCPUs (AMD EPYC, Intel Xeon).", "the search for sites and paths with the learned potential PET-MAD-S 1.6, 5 runs (125 atoms): 5,875 to 8,275 s each on 16 vCPUs (AMD EPYC, Intel Xeon).", "r²SCAN+rVV10 relaxation of the gas at a site, in VASP, 11 runs (125 atoms): 162 to 322 s each on 16 vCPUs (AMD EPYC, Intel Xeon).", "r²SCAN+rVV10 search for the saddle at a top, in VASP, 20 runs (125 atoms): 280 to 1,116 s each on 16 vCPUs (AMD EPYC, Intel Xeon).", "r²SCAN+rVV10 relaxations from both sides of the highest top, in VASP, 5 runs (125 atoms): 1,599 to 2,708 s each on 16 vCPUs (AMD EPYC, Intel Xeon).", "single points in r²SCAN+rVV10, in VASP, 10 runs (120 atoms): 226 to 492 s each on 16 vCPUs (AMD EPYC, Intel Xeon).", "r²SCAN+rVV10 vibrations of the gas in the held film, in VASP, 10 runs (125 atoms): 1,255 to 2,195 s each on 16 vCPUs (AMD EPYC, Intel Xeon)."]}